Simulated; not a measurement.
{"formula": "C12H12ClNO2S3", "space_group": "P-1", "property": "orbital make-up of the electronic states", "method": {"name": "r²SCAN+rVV10, with Löwdin's projections of the states", "program": "our DFT code", "known_error": "In our tests on 61 crystals, our DFT code and VASP agreed within 0.05 eV on a centre and 1 point on a share nine times in ten, but another choice of orbitals often changes a share by 10 to 60% of itself, and typically moves a centre by 0.1 eV, or by 0.3 for an early metal's d and 0.7 for a metal's p."}, "notes": ["Our DFT code projects the states on free atoms' orbitals, made orthogonal by Löwdin's method, and our own script averages over energy, so counts and shares are approximate.", "A shell's centre is the mean energy of the middle 80% of its filled states, over all its element's atoms, and its marks are the means around their 10% and 90% points. Its count includes its share of the bonds, so a formally empty shell has one too.", "Energies are from the valence-band top, and states are counted down to −12 eV. A shell may have gaps between its marks, so its centre is a mean and needn't be a level. Weight in a distant band can pull a mark far out, and the centre too.", "The shares of the highest filled and the lowest empty state are means over any states that are degenerate with them. Those within 0.3 eV can differ, since a flatter band nearby can outweigh that state.", "The rest of the states lies in shells that aren't named, such as most elements' outer s, or in no orbital, as between the atoms."], "caution": "Some of these results are doubtful; see the notes after them.", "structure": {"cell": {"a": 4.361, "b": 12.145, "c": 13.338, "alpha": 92.4, "beta": 95.84, "gamma": 95.81}, "sites": [["C", "2i", 0.0224, 0.1491, 0.0888], ["C", "2i", 0.0339, 0.4294, 0.8376], ["C", "2i", 0.0661, 0.9528, 0.8706], ["C", "2i", 0.0797, 0.0156, 0.2189], ["C", "2i", 0.0844, 0.2051, 0.5769], ["C", "2i", 0.0975, 0.7391, 0.0645], ["C", "2i", 0.1, 0.3708, 0.4463], ["C", "2i", 0.1385, 0.8265, 0.006], ["C", "2i", 0.2634, 0.22, 0.1427], ["C", "2i", 0.2876, 0.7374, 0.163], ["C", "2i", 0.3184, 0.0875, 0.2697], ["C", "2i", 0.4111, 0.1895, 0.2325], ["H", "2i", 0.0087, 0.9366, 0.2483], ["H", "2i", 0.1521, 0.6384, 0.5675], ["H", "2i", 0.1679, 0.8072, 0.43], ["H", "2i", 0.1837, 0.1791, 0.6493], ["H", "2i", 0.1772, 0.1623, 0.515], ["H", "2i", 0.1918, 0.4547, 0.4311], ["H", "2i", 0.2003, 0.31, 0.4005], ["H", "2i", 0.2534, 1.0087, 0.91], ["H", "2i", 0.2925, 0.6308, 0.2845], ["H", "2i", 0.3206, 0.8894, 0.0385], ["H", "2i", 0.341, 0.2999, 0.1158], ["H", "2i", 0.3994, 0.7564, 0.7272], ["O", "2i", 0.4459, 0.6376, 0.4089], ["O", "2i", 0.4959, 0.8073, 0.198], ["N", "2i", 0.1937, 0.6434, 0.2118], ["S", "2i", 0.1613, 0.3807, 0.9547], ["S", "2i", 0.1774, 0.548, 0.7984], ["S", "2i", 0.2015, 0.351, 0.5773], ["Cl", "2i", 0.5072, 0.0492, 0.3816]], "relaxed_in": "r²SCAN+rVV10", "starting_structure": "a measured one from the Crystallography Open Database"}, "values": {"filled_shells": {"C 2p": {"electrons_per_atom": 2.8, "centre_eV": -5.39, "lower_mark_eV": -9.7, "upper_mark_eV": -1.7}, "H 1s": {"electrons_per_atom": 0.6, "centre_eV": -6.02, "lower_mark_eV": -10.1, "upper_mark_eV": -3.7}, "O 2p": {"electrons_per_atom": 4.7, "centre_eV": -3.43, "lower_mark_eV": -6.9, "upper_mark_eV": -0.9}, "N 2p": {"electrons_per_atom": 3.7, "centre_eV": -6.73, "lower_mark_eV": -10.9, "upper_mark_eV": -1.5}, "S 3p": {"electrons_per_atom": 3.6, "centre_eV": -3.07, "lower_mark_eV": -6.8, "upper_mark_eV": -0.2}, "Cl 3p": {"electrons_per_atom": 5.1, "centre_eV": -3.7, "lower_mark_eV": -7.1, "upper_mark_eV": -2.1}}, "shares_within_0.3_eV_of_the_valence_band_top_percent": {"S 3p": 61, "C 2p": 23, "O 2p": 9, "Cl 3p": 2, "N 2p": 1, "H 1s": 1, "the rest": 3}, "shares_within_0.3_eV_of_the_conduction_band_bottom_percent": {"C 2p": 73, "S 3p": 12, "O 2p": 10, "Cl 3p": 1, "the rest": 4}, "shares_of_the_highest_filled_state_percent": {"S 3p": 58, "C 2p": 21, "O 2p": 12, "Cl 3p": 2, "H 1s": 1, "N 2p": 1, "the rest": 4}, "shares_of_the_lowest_empty_state_percent": {"C 2p": 74, "S 3p": 12, "O 2p": 9, "Cl 3p": 2, "the rest": 3}}, "ground_state": {"method": "r²SCAN+rVV10", "program": "our DFT code", "energy_above_hull_meV_per_atom": 237, "magnetic_order": "none"}, "notes_on_the_results": {"notes": ["What a shell has below the lowest energy that is counted, as in the 2s bands of N, O and F, is left out, so its count can be short. That limit may run through a band here, so the marks and centres of H 1s and N 2p may depend on it.", "The remaining notes are on the crystal's structure and ground state.", "In our tests on crystals of molecules, so narrow a gap in r²SCAN+rVV10 was typically 25 to 40% narrower than HSE06's, which may itself be too narrow."]}, "run_times": {"this_property": ["Our DFT code, r²SCAN+rVV10 single point with density of states (62 atoms, 54 k-points, 325-point k-mesh for the density of states): 4.2 min on 16 vCPUs (Intel Xeon)."]}}